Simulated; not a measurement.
{"formula": "SiP2O7", "space_group": "P6_3/m", "property": "point defect", "of": {"defect": "F on O's site", "site": ["O", "12i", 0.0637, 0.3298, 0.086]}, "method": {"name": "DD-RSH-CAM supercell at one k-point, with the atoms held where r²SCAN left them after a search in PBEsol, and corrected for its size", "program": "VASP 6.6.1, with our DFT code for the band gap and the permittivities, and pydefect 0.10.1 for the correction", "known_error": "Seventeen donors' levels were 0.19 eV from measured ones on average, but the six deeper than 0.1 eV were 0.4 off and the worst 1.7."}, "notes": ["Only the nearest neighbours are listed, so longer bonds may be left out.", "In our tests on nine oxides of Zn, Cd or main-group metals, DD-RSH-CAM's gap was always wider than the measured one, by 0.7 eV on average. So this gap may be too wide, and levels may lie nearer one edge or both than is given.", "The remaining notes are on the crystal's structure and ground state.", "A real form can lie above another if it is made at high pressure or temperature. DFT can also misrank two forms, as r²SCAN puts rutile above anatase, and hcp Co above bcc.", "The gap in r²SCAN is typically 20 to 30% too narrow, by our tests."], "caution": "Some of these results are doubtful; see the notes after them.", "structure": {"cell": {"a": 4.718, "c": 12.032}, "sites": [["Si", "2b", 0, 0, 0], ["P", "4f", "1/3", "2/3", 0.12], ["O", "2c", "1/3", "2/3", 0.25], ["O", "12i", 0.0637, 0.3298, 0.086]], "relaxed_in": "r²SCAN", "starting_structure": "a measured one from the Crystallography Open Database"}, "values": {"host_band_gap_eV": 11.18, "stable_charges": [1, -1], "transition_levels": [{"charges": "+1/-1", "above_valence_band_eV": 6.65, "below_conduction_band_eV": 4.53}]}, "ground_state": {"method": "r²SCAN", "program": "our DFT code", "energy_above_hull_meV_per_atom": 6, "magnetic_order": "none"}, "notes_on_the_results": {"notes": ["Charges from +1 to −1 were calculated, in a supercell of 80 atoms whose images lie 9.4 Å apart. There, at one mean-value k-point, away from Γ, VASP relaxed 13 defect structures with PBEsol, and then, with r²SCAN, the best at each charge that the defect held. A relaxation stops, often at its first step in the second functional, once it is predicted to gain under 4 meV more in the first or 8 meV in the second, and that gain is counted. One that runs out of steps may have up to 50 meV left. The size correction (after Kumagai and Oba) uses a static permittivity of 5.6 to 6.1 by axis. Of two sites it is on the one that is lowest at a charge of +1, by 1.00 eV in PBEsol. Its other charges were started only there, and on another site its levels may differ.", "VASP then ran DD-RSH-CAM on three of the defect's structures and on the perfect cell, with the atoms held. Those are the states that were stable in r²SCAN or might become so, and the hybrid hasn't tested any other charge. The valence-band top is the perfect cell's highest level, moved by r²SCAN's step from its k-point to the true top, and the gap of 11.2 eV is DD-RSH-CAM's by our DFT code. DD-RSH-CAM's share of exact exchange falls from 100% at short range to 40% at long range, which is the inverse of the crystal's electronic permittivity, and is half way between at 0.3 Å.", "As the Fermi level rises through the gap, the defect's charge goes from +1 to −1. (+1/−1) lies 6.65 eV above the valence-band top and 4.53 eV below the conduction-band bottom. It takes more than one electron at once (negative U), and there the charge 0 lies 0.51 eV higher.", "Counting from the valence-band top, the study from r²SCAN's energies, in HSE06's gap of 8.2 eV, has (+1/−1) at 4.43 eV. That puts (+1/−1) 3.76 eV below HSE06's conduction-band bottom.", "At a charge of +1, it has 1 P at 1.56 Å, where O had 1 P at 1.51 Å and 1 Si at 1.77 Å (of which 1 Si is now 2.26 Å away). At a charge of −1, it has 1 Si at 1.62 Å, where O had 1 P at 1.51 Å and 1 Si at 1.77 Å (of which 1 P is now 2.98 Å away), and lies 0.3 Å off the site, and one P atom has moved 1.3 Å away from the defect's site.", "At a charge of +1, DD-RSH-CAM leaves a force of 1.3 eV/Å, net of any in the perfect cell, on an atom, so that state might gain up to some tenths of an eV by relaxing.", "The remaining notes are on the crystal's structure and ground state.", "The crystal's relaxation began in space group P6_3 with 20 atoms in the primitive cell, and ended within 0.03 Å of the higher symmetry of space group P6_3/m.", "The crystal lies 6 meV per atom above another structure of this formula, a measured one (COD 8103663) in space group P2_1/c."]}, "run_times": {"this_property": ["Our DFT code, r²SCAN DFPT permittivity and Born charges with their ground state (20 atoms, 50 k-points, further k-points of its own for the field's response): 9 s on 16 vCPUs (AMD EPYC).", "Our DFT code, RPA@r²SCAN dielectric matrix at one q-point with its ground state (20 atoms, 4 k-points, 968 empty bands, 150 eV screening cutoff): 18 s on 16 vCPUs (AMD EPYC).", "Our DFT code, DD-RSH-CAM single point (20 atoms, 32 k-points): 22 s on 16 vCPUs (AMD EPYC).", "Our DFT code, DD-RSH-CAM's screened stand-in single point with band energies (20 atoms, 32 k-points, bands at 1 k-point): 36 s on 16 vCPUs (AMD EPYC).", "Our DFT code, r²SCAN single point (20 atoms, 50 k-points): 8 s on 4 vCPUs (AMD EPYC).", "Our DFT code, HSE06 single point with band energies (20 atoms, 32 k-points, bands at 1 k-point): 27 s on 16 vCPUs (AMD EPYC).", "Our DFT code, r²SCAN single point with band energies (20 atoms, 108 k-points, bands at 4 k-points): 10 s on 4 vCPUs (AMD EPYC).", "Our DFT code, r²SCAN DFPT Γ-point phonons, permittivity and Born charges with their ground state (20 atoms, 50 k-points, further k-points of its own for the field's response): 24 s on 16 vCPUs (AMD EPYC).", "pydefect, finite-size charge corrections, 14 runs: 2 to 3 s each on 4 vCPUs, summing to 34 s.", "Its runs, timed or not, include those on the perfect crystal, and the semilocal search for the defect's structures."]}}